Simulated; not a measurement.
{"step": "Ti(N(CH3)2)2Cl2* + SiH3* → Ti(N(CH3)2)2Cl* + SiH3Cl*", "face": "C49-TiSi₂(021)", "about": "Part of a network of reactions for the thermal atomic layer deposition of TiSi2 on itself. The slab was cut from the crystal at rev-vdW-DF2's lattice (a = 3.537, b = 13.585, c = 3.572 Å), and is 8.6 Å thick, with its lowest 56% of atoms held and Si outermost. In rev-vdW-DF2 it had the lowest surface energy, by only 0.1%, of 34 endings of 9 low-index faces that aren't polar, each in its smallest cell, at chemical potentials midway between those of the film's equilibria with its two neighbouring solids. In rev-vdW-DF2's tests of this slab with Cl, CO and an adatom, a finer k-mesh than the energies' moved an energy of adsorption by up to 0.010 eV (0.7%), a wider cell (where the site was the same) by 0.01 eV (0.8%), and more held layers by 0.04 eV (3.3%), where the percentages are of those energies' mean size. By rev-vdW-DF2's static energies this ending would take up more Si even at the film's Si-poor limit, so a lone fragment here binds to a face that would probably be partly covered. The solid TiSi2 of a cycle's reactions is the usual form, against which this one's static energy is -0.015 eV an atom in rev-vdW-DF2. The film is taken to be this form of the crystal, though it may grow in another, or be amorphous.", "method": "Plane-wave PAW DFT in our DFT code. rev-vdW-DF2 made the structures and vibrations, from starts that learned potentials proposed, and r²SCAN+rVV10, optB88-vdW and RPBE are single points on those structures. optB88-vdW is close kin to rev-vdW-DF2, so their agreement shows little, and RPBE has no dispersion, so it binds large fragments too weakly. A star marks what is adsorbed. Each fragment is alone in its cell on a clean face, where a film that grows is crowded and rough. Energies are electronic, with no zero-point energy unless they say so. The slab is Ti42Si84, with its lowest 70 atoms held, in a cell of 1.90 nm² by 25 Å, with a dipole correction. Its k-mesh is 2×2 shifted for structures and 2×2 shifted for energies, which are extrapolated from a Gaussian smearing of 0.2 eV. Each energy had a search for lower electronic states. rev-vdW-DF2's also tested for a magnet, and the other methods have spin only where it found one. Wavenumbers are with the slab held still, so by the reduced mass the stretch of a bond to one of its atoms is too low, by up to about half where that atom is much the lighter. Reactants and products are each at their lowest found, and apart, from runs that aren't among those timed here. For a metal complex that any cycle doses, a whole silane, H2, O2, O3 and N2O, that is only among the forms in which it lands from the gas. Atoms count as bonded within 1.22 times the sum of their covalent radii plus 0.1 Å, and hollows of different stacking aren't told apart.", "search": "The learned potential PET-MAD began 18 scans and 40 guesses with the bonds half made, and refined the lowest, which it also tried at 24 other places. Another learned potential climbed from 32 copies of the lowest tops. DFT tried 3 of the lowest paths, and a lower one may exist. Moves between sites and conformers are taken to be faster than the step. One calculator jumped between all these structures, which is the likely cause of any warning on its trajectory's energy.", "known_errors": ["Against 15 barriers of small molecules on Ru, Rh, Ir and NiAl, derived from measurements (three are those of functionals that match molecular beams, one of them RPBE), the mean absolute error was 0.41 eV (46% of the mean size) in rev-vdW-DF2, 0.50 (55%) in r²SCAN+rVV10, 0.35 (39%) in optB88-vdW and 0.16 (18%) in RPBE. On average rev-vdW-DF2 put the 7 from the gas 0.56 eV (77%) too low, the 5 splittings on the surface 0.29 eV (31%) too low and the 3 recombinations 0.28 eV (22%) too high. In rev-vdW-DF2, 29 differences between them of over 0.2 eV (0.87 on average) were 58% off, and 86% had the right sign. So rev-vdW-DF2 missed our pass mark (0.2 eV and 25%, with differences under 50% off and 85% right in sign). RPBE met it. Trends between faces are barely tested. No measured case had a halogen, a precursor or a large ligand, or was on Mo or a silicide.", "In all 26 whole reactions that were checked against tabulated enthalpies (of metal halides, carbonyls and RuO₄), all four methods put the way from the gaseous precursor to the film too far uphill, by a mean 1.6 to 1.9 eV a molecule (47% to 57% of the mean size). Their spread doesn't show this error, and how it's shared among the steps is unknown.", "A random 162 steps were searched again on PET-MAD alone, about three times as hard and from another seed. In rev-vdW-DF2 its top was over 0.1 eV lower (about 14% of a typical barrier) in 24, and that much higher in 11. Only 10 of the lower ones were converged saddles that lead to the products, and those were at most 0.5 eV lower.", "As a test of the program alone, VASP made r²SCAN+rVV10 single points on the same structures for 1099 steps of smaller fragments without spin. Its barriers differed from our DFT code's by a mean 0.004 eV (0.6% of their mean size), and by at most 0.03."], "outcome": "The top is a saddle that was converged on DFT's forces, with a negative curvature along its mode. DFT relaxations from its two sides gave the structures before and after it. Those could stop at 0.05 eV/Å, so either may be a shelf and no true minimum.", "top_above_the_reactants_eV": {"rev-vdW-DF2": 1.06, "r²SCAN+rVV10": 1.13, "optB88-vdW": 1.07, "RPBE": 1.13, "range": "0.07 eV, 6% of their mean size (0.07 eV without RPBE)"}, "reaction_energy_eV": {"rev-vdW-DF2": 0.9, "r²SCAN+rVV10": 0.98, "optB88-vdW": 0.87, "RPBE": 0.68, "range": "0.30 eV, 35% of their mean size (0.11 eV without RPBE)", "signs": "agree"}, "rates": {"about": "By transition-state theory, at kT/h over the highest in free energy of the top and the two sides, with no tunnelling, diffusion or count of equivalent paths. Where two fragments meet, a constant is per site, and is to be multiplied by both coverages. The adsorbate's atoms vibrate harmonically on a rigid slab, with imaginary modes and those under 50 cm⁻¹ raised to that, which understates the entropy of what is loosely bound.", "°C": [200, 300, 400], "forward": {"rev-vdW-DF2_zero_point_change_to_the_top_eV": -0.01, "rev-vdW-DF2_prefactor_over_the_top_at_300_°C_per_s": "4.4e+12", "log10_rate_constant_per_s": {"rev-vdW-DF2": [1.5, 3.5, 4.8], "r²SCAN+rVV10": [0.7, 2.8, 4.3], "optB88-vdW": [1.4, 3.3, 4.7], "RPBE": [0.8, 2.9, 4.3], "range": [0.8, 0.7, 0.5], "range_without_RPBE": [0.8, 0.7, 0.5]}}, "backward": {"rev-vdW-DF2_zero_point_change_to_the_top_eV": -0.03, "rev-vdW-DF2_prefactor_over_the_top_at_300_°C_per_s": "8.3e+11", "log10_rate_constant_per_s": {"rev-vdW-DF2": [10.5, 10.7, 10.9], "r²SCAN+rVV10": [10.5, 10.8, 11.0], "optB88-vdW": [10.1, 10.4, 10.6], "RPBE": [7.4, 8.2, 8.8], "range": [3.1, 2.6, 2.2], "range_without_RPBE": [0.4, 0.4, 0.4]}}}, "in_rev-vdW-DF2": {"apart": {"Ti(N(CH3)2)2Cl2*": "Ti to 2 Si and 1 Ti; N to 1 Si (×2); Cl to 1 Si and 1 Ti", "SiH3*": "Si to 1 Si and 1 Ti; H to 1 Ti", "Ti(N(CH3)2)2Cl*": "Ti to 4 Si and 2 Ti; N to 1 Si (×2)", "SiH3Cl*": "Si to 1 Si and 1 Ti; H to 1 Ti"}, "along_the_path": {"before": {"eV_against_the_top_on_the_structures_mesh": -1.03, "parting_Ti1–Cl20_Å": 2.47, "forming_Cl20–Si22_Å": 4.18, "bonded": "Ti to 4 Si and 1 Ti; N to 1 Si (×2); Cl to 1 Si; Si to 1 Si and 1 Ti; H to 1 Ti"}, "top": {"eV_against_the_top_on_the_structures_mesh": 0.0, "parting_Ti1–Cl20_Å": 4.18, "forming_Cl20–Si22_Å": 2.53, "bonded": "Ti to 3 Si and 1 Ti; N to 1 Si (×2); Si to 1 Si and 1 Ti; H to 1 Ti"}, "after": {"eV_against_the_top_on_the_structures_mesh": -0.24, "parting_Ti1–Cl20_Å": 5.22, "forming_Cl20–Si22_Å": 2.17, "bonded": "Ti to 3 Si and 1 Ti; N to 1 Si (×2); Si to 1 Si and 1 Ti; H to 1 Ti"}}, "at_the_top": {"bonds_to_the_slab_Å": {"Ti1–Si(s)": [2.51, 2.85, 2.94], "Ti1–Ti(s)": [2.84], "N6–Si(s)": [1.88], "N15–Si(s)": [1.84], "Si22–Si(s)": [2.47], "Si22–Ti(s)": [2.77], "H23–Ti(s)": [1.84]}, "own_bonds_Å": {"Ti1–N6": 2.17, "C2–N6": 1.48, "N6–C7": 1.48, "Ti1–N15": 2.26, "C11–N15": 1.48, "N15–C16": 1.48, "Ti1–Cl21": 2.28, "Cl20–Si22": 2.53, "Si22–H23": 1.6, "Si22–H24": 1.49, "Si22–H25": 1.49}, "bader_charge_e": -0.95, "bader_charges_e": {"Ti1": 1.5, "C2": 0.28, "N6": -1.38, "C7": 0.28, "C11": 0.25, "N15": -1.4, "C16": 0.27, "Cl20": -0.65, "Cl21": -0.6, "Si22": 2.08}, "work_function_eV": {"clean": 4.95, "with_it": 4.75}, "d_band_centre_of_the_bonded_atoms_when_clean_eV": 1.02, "largest_move_of_a_slab_atom_Å": 0.39, "wavenumbers_cm-1": "128i 45 63 73 93 99 114 120 140 147 158 164 177 179 208 219 234 247 252 255 264 268 283 289 300 364 416 423 440 488 524 575 658 721 820 876 888 1005 1006 1061 1069 1089 1093 1125 1127 1199 1200 1228 1365 1383 1401 1407 1414 1418 1423 1429 1435 1436 1443 1449 1540 2123 2166 2757 2908 2910 2916 2972 2982 2984 2993 3018 3026 3041 3043", "structure_Å": "Ti1 0.00 0.00 1.38; C2 1.93 2.07 2.76; H3 1.38 2.87 2.27; H4 2.97 2.40 2.92; H5 1.46 1.87 3.74; N6 1.92 0.83 1.95; C7 2.82 -0.16 2.57; H8 3.86 0.20 2.54; H9 2.51 -0.32 3.62; H10 2.77 -1.13 2.04; C11 -2.80 -1.38 1.71; H12 -2.79 -1.57 2.79; H13 -2.20 -2.16 1.22; H14 -3.87 -1.44 1.38; N15 -2.26 -0.03 1.41; C16 -2.91 0.95 2.31; H17 -2.63 1.97 2.05; H18 -4.01 0.85 2.23; H19 -2.60 0.75 3.35; Cl20 -1.05 3.84 2.68; Cl21 -0.12 -1.11 3.37; Si22 -0.45 6.00 1.50; H23 -1.75 5.42 0.77; H24 0.96 5.61 1.81; H25 -1.10 6.86 2.53; Ti(s) 0.04 0.77 -1.35; Si(s) -2.32 0.35 -0.38; Si(s) 0.52 -1.79 -0.30; Si(s) 2.29 1.15 0.13; Ti(s) -1.33 5.30 -1.03; Si(s) 0.09 7.58 -0.32"}}, "notes": ["SiH3Cl* is taken as it lands from the gas, with no full bond from its Si to the slab. A form with one may be much lower, and may be the one in which it lands on another face.", "Whatever has over nine atoms other than H is in a wider cell than the rest. Each energy is taken against its own cell's clean slab."], "run_times": ["a search for a fragment's poses with the learned potential PET-MAD (147 atoms): 2,726 s on 16 vCPUs (AMD EPYC).", "a search for a step's saddles with the learned potential PET-MAD (151 atoms): 2,753 s on 16 vCPUs (AMD EPYC).", "rev-vdW-DF2 search for a saddle and its ends in our DFT code, with the learned potential PET-MAD choosing the steps, 2 runs (151 atoms): 1,303 to 4,618 s each on 16 vCPUs (Intel Xeon).", "rev-vdW-DF2 relaxation of a slab in our DFT code (126 atoms): 64 s on 16 vCPUs (AMD EPYC).", "rev-vdW-DF2 single point on a slab in our DFT code, with a search for lower electronic states, 3 runs (126 to 151 atoms): 89 to 423 s each on 16 vCPUs (Intel Xeon).", "r²SCAN+rVV10 single point on a slab in our DFT code, with a search for lower electronic states, 2 runs (126 to 151 atoms): 196 to 286 s each on 16 vCPUs (AMD EPYC, Intel Xeon).", "optB88-vdW single point on a slab in our DFT code, with a search for lower electronic states, 2 runs (126 to 151 atoms): 57 to 67 s each on 16 vCPUs (AMD EPYC, Intel Xeon).", "RPBE single point on a slab in our DFT code, with a search for lower electronic states, 2 runs (126 to 151 atoms): 59 to 118 s each on 16 vCPUs (AMD EPYC, Intel Xeon).", "searches for saddles and their ends with a learned potential, and not DFT (151 atoms): 35 s on one shared H100.", "rev-vdW-DF2 force constants of an adsorbate by finite differences in our DFT code, 5 runs (151 atoms): 804 to 1,190 s each on 16 vCPUs (AMD EPYC)."]}